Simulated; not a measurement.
{"formula": "Ba2Hf3O8", "space_group": "C2/m", "property": "point defect", "of": {"defect": "Ba on Hf's site", "site": ["Hf", "4h", 0, 0.2616, 0.5]}, "method": {"name": "HSE06 supercell at one k-point, with the atoms held where r²SCAN left them after a search in PBEsol, and corrected for its size", "program": "VASP 6.6.1, with our DFT code for the band gap and the permittivities, and pydefect 0.10.1 for the correction", "known_error": "This sort of defect wasn't checked systematically, but donors' levels deeper than 0.1 eV were 0.3 eV from measured ones on average, and anion vacancies' 0.5 eV; it binds localised holes less deeply than our study in r²SCAN, by up to 2 eV in the widest gaps."}, "notes": ["VASP then ran HSE06 on four of the defect's structures and on the perfect cell, with the atoms held. Those are the states that were stable in r²SCAN or might become so, and the hybrid hasn't tested any other charge. The valence-band top is the perfect cell's highest level, moved by r²SCAN's step from its k-point to the true top, and the gap of 5.7 eV is HSE06's by our DFT code. These values leave out spin–orbit coupling, which hardly changes the ground state's gap.", "Only the nearest neighbours are listed, so longer bonds may be left out.", "The remaining notes are on the crystal's structure and ground state.", "The gap in r²SCAN is typically 20 to 30% too narrow, by our tests."], "caution": "Some of these results are doubtful; see the notes after them.", "values": {"host_band_gap_eV": 5.7, "stable_charges": null, "transition_levels": [{"charges": "+3/-1", "above_valence_band_eV": null, "below_conduction_band_eV": null}, {"charges": "-1/-2", "above_valence_band_eV": 1.35, "below_conduction_band_eV": 4.35}]}, "structure": {"cell": {"a": 12.556, "b": 6.561, "c": 5.521, "beta": 110.33}, "sites": [["Ba", "4i", 0.2811, 0, 0.8343], ["Hf", "2a", 0, 0, 0], ["Hf", "4h", 0, 0.2616, 0.5], ["O", "4i", 0.0907, 0, 0.402], ["O", "4i", 0.3995, 0, 0.5268], ["O", "8j", 0.0947, 0.2153, 0.8855]], "relaxed_in": "r²SCAN", "starting_structure": "a calculated one from the Alexandria database"}, "ground_state": {"method": "r²SCAN", "program": "our DFT code", "energy_above_hull_meV_per_atom": 104, "magnetic_order": "none"}, "notes_on_the_results": {"notes": ["Charges from +4 to −2 were calculated, in a supercell of 65 atoms whose images lie 10.2 Å apart. There, at one mean-value k-point, away from Γ, VASP relaxed 32 defect structures with PBEsol, and then, with r²SCAN, the best at each charge that the defect held. A relaxation stops, often at its first step in the second functional, once it is predicted to gain under 4 meV more in the first or 8 meV in the second, and that gain is counted. One that runs out of steps may have up to 50 meV left. The size correction (after Kumagai and Oba) uses a static permittivity of 11.3 to 19.7 by axis. Of two sites it is on the one that is lowest at a charge of −2, by 1.16 eV in PBEsol. Its other charges were started only there, and on another site its levels may differ.", "As the Fermi level rises through the gap, the defect's charge seems to go from +3 to −1, then −2. (+3/−1) isn't settled: at a charge of +2, a further electron may well be held like the one before it, but this method can't show by how much. The charge of +3 may not be stable at all, since the state at a charge of 0 may lie lower. The charge of −1 may not be stable at all, since the state at a charge of +1 may lie lower. (−1/−2) lies 1.35 eV above the valence-band top and 4.35 eV below the conduction-band bottom.", "Counting from the valence-band top, the study from r²SCAN's energies, in the same gap, has (+3/−1) unsettled at 0.80 eV; (−1/−2) at 1.72 eV. That study's energy at a charge of −1 isn't plain r²SCAN's, whose self-interaction tends to spread a carrier. The trapped hole's energy is taken from its orbital, as calculated in the same structure without that carrier. Not all of that study's levels are settled.", "At a charge of −2, it has 6 O at 2.53 to 2.74 Å, where Hf had 6 O at 2.05 to 2.23 Å. At a charge of −1, with one unpaired electron and 65% of the atoms' spin on one O, it has 6 O at 2.50 to 2.77 Å, where Hf had 6 O at 2.05 to 2.23 Å, and lies 0.3 Å off the site, and 3 O atoms have moved 0.6 to 0.7 Å away from the defect's site. At a charge of +3, with one unpaired electron and 72% of the atoms' spin on one O, it has 6 O at 2.47 to 2.69 Å, where Hf had 6 O at 2.05 to 2.23 Å, and lies 0.4 Å off the site, and one O atom has moved 1.9 Å off its site, and two O have formed a bond of 1.50 Å.", "At a charge of +3, HSE06 leaves a force of 0.9 eV/Å, net of any in the perfect cell, on an atom, so that state might gain up to some tenths of an eV by relaxing. With self-interaction taken out, the study in r²SCAN traps a hole 1.72 eV from the valence-band top, at a charge of −1. Methods can differ by half an eV or more on such a carrier, even on one structure.", "These further numbers aren't settled. By HSE06's own states, at +3, −1 and −2, (+3/−1) lies 0.97 eV above the valence-band top.", "HSE06 often makes so wide a gap too narrow, by a few tenths of an eV or, in the widest, by over 2 eV, so levels may lie further from one edge or both than is given, and one just inside the true gap may be missed."]}, "run_times": {"this_property": ["Our DFT code, r²SCAN single point (13 atoms, 48 k-points): 9 s on 4 vCPUs (Intel Xeon Platinum 8375C).", "Our DFT code, HSE06 single point with band energies (13 atoms, 30 k-points, bands at 5 k-points): 1.7 min on 16 vCPUs (Intel Xeon).", "Our DFT code, r²SCAN single point with band energies (13 atoms, 100 k-points, bands at 4 k-points): 18 s on 4 vCPUs (Intel Xeon).", "Our DFT code, r²SCAN DFPT Γ-point phonons, permittivity and Born charges with their ground state (13 atoms, 48 k-points, further k-points of its own for the field's response): 4 s on one H100 GPU.", "pydefect, finite-size charge corrections, 45 runs: 2 to 5 s each on 4 vCPUs, summing to 2.0 min.", "Its runs, timed or not, include those on the perfect crystal, and the semilocal search for the defect's structures."]}}